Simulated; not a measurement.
{"formula": "Cr3Rh4Ga", "space_group": "I4/mmm", "property": "Bader charges", "method": {"name": "r²SCAN, with Bader's analysis of the density", "program": "our DFT code", "known_error": "In our tests on over 100 crystals, our DFT code's and VASP's mean charges of an element differed by 0.01 e in the median, and by about 0.3 e at most, in perchlorates, where our DFT code's match a calculation with all the electrons."}, "notes": ["Sites are numbered by element in the order of the structure's list, and are given only where an element's atoms differ by 0.05 e or more.", "A Bader charge is not an oxidation state: in a salt it's usually smaller, and in an alloy it also counts how the atoms share the space.", "Our own script averages the atoms' charges, and gives any maximum of the density on a bond between two like atoms of a non-metal or metalloid to those atoms.", "Electrons between the atoms, as in an electride, count as an atom's unless the density has a maximum there.", "The remaining notes are on the crystal's structure and ground state.", "r²SCAN puts the magnetic metals Cr, Fe and Co too low in energy beside many of their compounds, so one that has been made can seem unstable, most of all where that element is among its competing phases.", "r²SCAN can give a metal moments that are too large, or that the real one lacks, and can choose the wrong order.", "r²SCAN's large moments on Cr made several metals' volumes over 5% too large in our tests."], "structure": {"cell": {"a": 3.93, "c": 14.105}, "sites": [["Cr", "2a", 0, 0, 0], ["Cr", "4e", 0, 0, 0.2521], ["Rh", "8g", 0, 0.5, 0.1235], ["Ga", "2b", 0, 0, 0.5]], "relaxed_in": "r²SCAN", "starting_structure": "a calculated one from the Alexandria database"}, "values": {"mean_charges_e": {"Cr": 0.88, "Rh": -0.77, "Ga": 0.41}, "charges_of_unlike_sites_e": {"Cr1": 0.93, "Cr2": 0.86}, "mean_basin_volumes_Å3": {"Cr": 10.2, "Rh": 16.7, "Ga": 11.6}}, "ground_state": {"method": "r²SCAN", "program": "our DFT code", "energy_above_hull_meV_per_atom": 29, "magnetic_order": "antiferromagnetic"}, "run_times": {"this_property": ["Our DFT code, r²SCAN single point with Bader charges (16 atoms, 400 k-points, spin-polarised): 35 s on 16 vCPUs (AMD EPYC)."]}}